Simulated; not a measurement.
{"formula": "BaMnMo2O8", "space_group": "R-3", "property": "magnetocrystalline anisotropy and orbital moments", "method": {"name": "r²SCAN with spin–orbit coupling, in the projected form, by second variation", "program": "dft", "known_error": "On insulators with first-row d³ or high-spin d⁵ ions in our tests, it missed the measured anisotropy by up to 0.35 meV per magnetic atom. On eight of those in the DFT code, second variation missed by up to 0.13 meV, which was half of that crystal's measured value, and gave the wrong sign for one with a tiny anisotropy. r²SCAN has no unique form for spins that can tilt. On 60 random magnets with small cells, in the DFT code but with older PAW data and coarser k-meshes, the spin–orbit part in its multicollinear form, which we trust less, differed from the projected form's by a median of 21%, and had the other sign for 6. In the projected form, second variation came within 10% of self-consistent runs for 56 of the 58 of those that had both."}, "notes": ["These values belong to the calculated collinear order, which may well not be the real one, and another order would have others.", "Spin–orbit coupling is added to the collinear state by second variation. In r²SCAN the spin moments within atomic spheres are Mn ±4.18 μB. This calculation leaves out the U, so its moments and gap differ from the ground state's. Without spin–orbit coupling, and on a rough k-mesh, the gap is about 2.4 eV.", "The anisotropy is for 0 K, and includes the dipolar energy.", "The remaining notes are on the crystal's structure and ground state.", "In our tests on oxides of divalent Mn or Ni, the gap in r²SCAN with a U was mostly too narrow, by up to 1.8 eV.", "r²SCAN+U can choose the wrong magnetic order, or give one to a crystal that really has none."], "caution": "Some of these results are doubtful; see the notes after them.", "structure": {"cell": {"a": 5.277, "c": 22.092}, "sites": [["Ba", "3a", 0, 0, 0], ["Mn", "3b", 0, 0, 0.5], ["Mo", "6c", 0, 0, 0.243], ["O", "6c", 0, 0, 0.3227], ["O", "18f", 0.0015, 0.3263, 0.2228]], "relaxed_in": "r²SCAN+U (U = 1.7 eV on Mn and 2.7 eV on Mo)", "starting_structure": "a calculated one from the Alexandria database"}, "values": {"anisotropy_constant_MJ_per_m3": 0.041, "anisotropy_energy_meV_per_magnetic_atom": 0.046, "easy_axis": "[0.03 1 0]", "hard_axis": "[0.18 0.11 1]", "direction_is_clear_of_the_known_error": false}, "ground_state": {"method": "r²SCAN+U", "program": "dft", "energy_above_hull_meV_per_atom": 81, "magnetic_order": "antiferromagnetic"}, "notes_on_the_results": {"notes": ["In the calculated order, spins are opposed in 2/3 of the Mn–Mn pairs at 5.28 Å. The real crystal's pattern can be another.", "The easiest direction comes out as [0.03 1 0]. Spins along [1 0.48 −0.01] cost 0.046 meV per magnetic atom more, and along [0.18 0.11 1], the hardest, 0.155. The barrier between the first two is K = 0.041 MJ/m³. K is less than semilocal functionals usually miss by in an insulator, so which direction is easier isn't settled. The order has less symmetry than the crystal, and this is for the domain whose spins are reversed by the shortest step along [110] and kept by that along b.", "In meV per magnetic atom, the energy along [1 0.48 −0.01] less that along [0.03 1 0] is made of +0.001 from spin–orbit coupling in second variation and +0.045 from the dipolar fields between the atoms (without a sample's shape). Half the change in each element's spin–orbit energy is Ba +0.000, Mn +0.000, Mo +0.001, O −0.001. That splits what two elements cause together equally between them, and would add up to the first part if second order were exact.", "Orbital moments projected on orthogonalised (Löwdin) atomic orbitals are all under 0.002 μB.", "The dipolar part is summed over the spin density of the run without spin–orbit coupling. It leaves out each atom's field on itself, taking an atom to be all the points that lie nearest to it.", "In its projected form, r²SCAN sees the spin density only along the direction that is being tested, so a tilt of the spins away from that direction has no exchange field.", "The finest k-mesh has 320 points, with a smearing of 0.05 eV. The directions are compared by their free energies at that smearing. The PAW data and the cutoff, of 594 eV, are the defaults of the DFT code."]}, "run_times": {"this_property": ["r²SCAN single point (24 atoms, 40 k-points, spin-polarised): 22 s on 8 vCPUs (Intel Xeon).", "NumPy and SciPy, dipolar sum over the spin density: 11 s on 8 vCPUs (Intel Xeon).", "r²SCAN single point with force-theorem magnetic anisotropy, continued from the converged state, 2 runs (24 atoms, 40 k-points, spin-polarised): 83 s and 6.4 min (320-point k-mesh for the non-self-consistent bands) on 8 vCPUs (Intel Xeon).", "Together these used 67 vCPU-minutes."]}}